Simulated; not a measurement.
{"formula": "TlAlI4", "space_group": "P2_1/c", "property": "surface energy and band edges", "of": {"face": "(0 0 1)", "termination": "I, with I at 1.89 Å and TlAl at 2.22 Å beneath it as cut"}, "method": {"name": "r²SCAN+rVV10 on a slab, with HSE06 for the band edges that are marked so", "program": "dft", "known_error": "In our tests on ten faces, ionisation energies were on average 0.4 eV off in HSE06 and 0.8 in r²SCAN, and up to 1.1 and 1.7 too low (MgO), and seven faces' affinities 0.3 and 0.4 eV off on average, and up to 0.9 and 1.2; the surface energy is untested."}, "notes": ["The cut isn't flat, but goes round some atoms.", "The cut breaks 6.4 Tl–I (3.60 to 3.72 Å) bonds per nm², for the two new faces together.", "The slab is bare and stoichiometric. A learned potential (PET-OMat) chose its cut and starting positions, from which r²SCAN+rVV10 relaxed it, with its middle held. A reconstruction may have been missed.", "The remaining notes are on the crystal's structure and ground state.", "Without spin–orbit coupling, the gap in r²SCAN+rVV10 of a halide of Tl or Pb is typically about 10% too narrow.", "With spin–orbit coupling a gap in r²SCAN+rVV10 is usually too narrow, so it needn't be nearer the real one than the gap without."], "caution": "Some of these results are doubtful; see the notes after them.", "values": {"surface_energy_J_per_m2": 0.16, "ionisation_energy_eV": 6.77, "electron_affinity_eV": 2.99, "ionisation_energy_hse06_eV": 7.11, "electron_affinity_hse06_eV": 2.84, "gap_at_face_eV": 3.78, "tensile_surface_stress_averaged_over_directions_N_per_m": 0.0, "outer_atoms_move_out_from_slab_middle_A": {"I": -0.05}}, "structure": {"cell": {"a": 8.001, "b": 7.812, "c": 15.948, "beta": 96.38}, "sites": [["Tl", "4e", 0.2432, 0.008, 0.1399], ["Al", "4e", 0.2554, 0.1414, 0.8607], ["I", "4e", 0.0783, 0.2336, 0.4695], ["I", "4e", 0.0723, 0.1065, 0.7201], ["I", "4e", 0.3604, 0.6528, 0.4117], ["I", "4e", 0.4913, 0.1478, 0.3392]], "relaxed_in": "r²SCAN+rVV10", "starting_structure": "a calculated one from the Materials Project", "slab": {"atoms": 48, "thickness_A": 31.7, "surface_cell": {"a": 8.0, "b": 7.81, "gamma": 90.0}}}, "ground_state": {"method": "r²SCAN+rVV10", "program": "dft", "energy_above_hull_meV_per_atom": 0, "magnetic_order": "none"}, "notes_on_the_results": {"notes": ["The values leave out spin–orbit coupling, which takes the crystal's gap from 3.78 to 3.15 eV, and can move both band edges.", "Another cut of this face, which the learned potential puts about as low or lower, wasn't calculated to the end or failed a check.", "The remaining notes are on the crystal's structure and ground state.", "The ground state's band edges weren't searched for again with spin–orbit coupling, so its gap with that may be too wide."]}, "run_times": {"this_property": ["The learned potential PET-OMat, first guess at the structure, which DFT may not use (24 atoms): 10 s on 4 vCPUs (AMD EPYC).", "The learned potential PET-OMat, screening and relaxations of candidate slabs, 3 runs (at most 128 atoms): from 63 s (1 face) to 6.7 min (14 faces) on 16 vCPUs, summing to 9.8 min.", "r²SCAN+rVV10 relaxation in a fixed cell, 8 runs (cell with vacuum): from 27 s (24 atoms, 6 k-points, 6 steps) to 4.1 min (72 atoms, 6 k-points, 10 steps) on 16 vCPUs, summing to 16 min.", "r²SCAN+rVV10 single point, 13 runs: from 7 s (24 atoms, 9 k-points, cell with vacuum) to 69 s (48 atoms, 6 k-points, cell with vacuum) on 16 vCPUs, summing to 5.8 min.", "r²SCAN+rVV10 single point (24 atoms, 4 k-points, cell with vacuum): 38 s on 4 vCPUs (Intel Xeon).", "r²SCAN+rVV10 single point with band energies, 4 runs (cell with vacuum): from 48 s (48 atoms, 9 k-points, bands at 20 k-points) to 3.8 min (72 atoms, 6 k-points, bands at 17 k-points) on 16 vCPUs, summing to 9.4 min.", "r²SCAN+rVV10 single point with band energies, 2 runs (24 atoms, bands at 1 k-point): 23 s (9 k-points) and 25 s (8 k-points) on 4 vCPUs (Intel Xeon).", "HSE06 single point with band energies (24 atoms, 9 k-points, bands at 4 k-points): 79 s on 32 vCPUs (Intel Xeon).", "HSE06 single point, 3 runs (cell with vacuum): from 49 s (24 atoms, 4 k-points) to 2.5 min (48 atoms, 2 k-points) on 16 vCPUs (Intel Xeon), summing to 5.0 min.", "Together these used 13 vCPU-hours.", "These runs were for 4 cuts of its faces together."]}}